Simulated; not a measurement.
{"material": "amorphous SiO₂/largely crystalline HfO₂ with an oxide layer of 75% V and 25% W", "family": "dipole layers between amorphous silica and largely crystalline hafnia", "design": {"dopant": "W", "codopant": "V", "share": 75}, "added_cations_1e14_per_cm2": {"V": 5.44, "W": 1.81}, "method": "Learned potentials made this structure. NEP89 quenched the two films, and PET-MAD relaxed them, and then, with every mass set to 25 u, melted the middle of the stack at 5000 K, held it at 3200 K for 4.5 ps, cooled it to 1400 K in 9 ps and then to 100 K, and relaxed it. r²SCAN at 500 eV (PAW, Γ point, dipole correction) then relaxed it for up to 12 steps, towards 0.12 eV/Å. Atoms tagged 0 stayed where the potentials put them, and those tagged 2 moved as one body. The undoped stacks' and crystalline oxides' values were calculated beforehand in the DFT code, with the same PAW files. A threshold shift is the vacuum step of a blank, which is the same stack with a layer of HfO₂, less this stack's.", "check_against_measurements": "This method missed its check: for six elements, differences between mean shifts were 0.32 V off, where 0.25 was allowed and predicting no change gives 0.44. That supports a large change's direction, and not its size. The other quantities are unchecked. No measured shift was compared for V. No measured shift was compared for W.", "limits": "There is no silicon channel, gate metal or fixed charge, and the layer was put at the interface by hand. The potentials have no explicit long-range electrostatics. PET-MAD's energies favour large dipoles more than r²SCAN's do, so it probably exaggerates differences between layers. The slab's free faces can set its gap. The melt's height is fixed by an assumed volume for each oxide, which the added thickness mostly repeats.", "note": "This is one small glass. Its step scatters from glass to glass by 0.6 to 1.2 V, depending on the layer, so only the mean of many is a prediction. A state's shares are as the DFT code divides it among the atoms, and another division would give other shares.", "zero_of_the_shifts": "The blank only adds HfO₂ to HfO₂, which should shift nothing, yet its vacuum step lies 0.26 ± 0.05 V from that of the stack with no layer, for an unknown cause. So the zero of these shifts is unsure by about that much, and those from the blank were mostly more negative than the measured ones. This layer's mean shift is negative from the blank and positive from the stack with no layer, so the calculation doesn't show which way it moves a threshold.", "threshold_shift_of_all_cells_V": {"mean": -0.19, "standard_error": 0.072, "cells": 119, "mean_from_the_stack_with_no_layer": 0.081}, "r2SCAN": {"vacuum_step_hafnia_less_silica_eV": -0.769, "slab_gap_eV": 1.986, "highest_filled_state_shares": {"O": 0.95, "Si": 0.0, "Hf": 0.04, "W": 0.01, "V": 0.0}, "lowest_empty_state_shares": {"O": 0.24, "Si": 0.0, "Hf": 0.02, "W": 0.01, "V": 0.73}, "threshold_shift_V": -0.724, "largest_force_left_eV_per_angstrom": 0.094, "dopants": {"V": {"effective_coordination_number": 3.71, "oxygen_bond_angstrom": 1.726, "share_of_its_oxygens_on_Si": 0.05, "share_of_its_oxygens_on_Hf": 0.64}, "W": {"effective_coordination_number": 4.36, "oxygen_bond_angstrom": 1.815, "share_of_its_oxygens_on_Si": 0.0, "share_of_its_oxygens_on_Hf": 0.89}}, "Si_O_Si_bridges": 47, "oxygens_on_one_Si": 2, "O_O_bonds": 0}, "HSE06_on_that_structure": {"vacuum_step_hafnia_less_silica_eV": -0.837, "slab_gap_eV": 3.133}, "structure_from_the_learned_potentials": {"cell_angstrom": [10.5, 10.5, 30.0], "elements": "O Si Si O O Si Si O O Si O O Si O O O O O Si O O O O O O O O O Si O O Si O O O Si Si O O O Si O O O Si O O Si O O Si Si Si O Si O O O O Si O O Si Si Si O Si Si O O O O Hf Hf O Hf Hf O O O Hf Hf O O O O O O O O O O Hf O O O Hf Hf Hf O O O O O O Hf O Hf O O O O O O O O O Hf Hf Hf O O O Hf O O O Hf O O Hf Hf Hf O O Hf O O Hf O O Hf O Hf W O O O V O O O V O O O O O O V V V O O O W O O O O O V O", "tags": "10001011111010010011000010101010111011110000100001011100011010100010011012111211221212221212222112122111222112121122222121111112121121222211112211111111111111111111111111111", "positions_angstrom": [[10.169, 0.02, 9.946], [2.773, 7.508, 6.031], [5.548, 6.995, 6.835], [3.584, 1.217, 7.776], [2.624, 1.619, 10.322], [3.217, 6.475, 8.541], [10.449, 5.024, 10.539], [2.469, 2.621, 12.897], [4.238, 10.114, 9.979], [4.481, 9.799, 11.596], [8.301, 2.513, 9.14], [2.497, 7.604, 7.63], [2.287, 1.333, 11.905], [8.548, 8.969, 5.873], [0.393, 4.509, 6.609], [10.402, 8.913, 12.202], [6.854, 7.806, 7.347], [10.115, 5.268, 8.972], [3.88, 1.109, 9.384], [4.43, 8.255, 12.098], [9.142, 8.653, 8.443], [6.147, 5.694, 6.073], [2.276, 0.732, 5.643], [8.913, 0.657, 7.41], [1.465, 4.476, 10.841], [10.33, 0.14, 5.265], [0.728, 0.927, 12.107], [8.212, 4.478, 7.316], [10.103, 10.416, 11.575], [4.796, 1.503, 5.493], [9.3, 4.011, 11.07], [2.027, 4.667, 6.563], [2.885, 6.568, 10.098], [8.604, 0.111, 12.104], [5.158, 2.073, 9.715], [0.05, 9.358, 8.863], [5.384, 3.672, 9.503], [3.304, 0.14, 12.361], [5.948, 10.407, 11.958], [1.991, 7.608, 12.428], [6.69, 4.342, 6.774], [7.545, 0.778, 5.149], [4.416, 7.71, 5.878], [2.776, 3.269, 6.153], [7.26, 0.587, 11.33], [5.593, 3.934, 7.916], [2.401, 5.958, 5.595], [9.656, 5.201, 7.425], [9.346, 6.672, 6.814], [7.351, 2.192, 11.567], [8.824, 0.057, 5.878], [2.954, 5.139, 10.916], [0.778, 7.778, 11.384], [0.934, 8.379, 9.866], [1.202, 10.078, 5.971], [2.55, 5.073, 8.051], [4.798, 6.534, 8.195], [10.377, 6.445, 11.304], [4.049, 4.278, 10.133], [6.364, 1.635, 5.906], [6.703, 4.27, 10.241], [6.475, 1.238, 7.489], [7.961, 3.282, 10.543], [3.366, 1.736, 6.26], [7.773, 1.135, 8.472], [0.888, 9.844, 7.561], [3.492, 7.141, 12.884], [8.456, 7.984, 7.139], [6.737, 3.186, 5.661], [3.564, 5.586, 12.334], [7.369, 0.2, 9.739], [1.851, 8.677, 5.377], [1.102, 3.414, 20.718], [4.546, 2.261, 24.425], [9.523, 7.584, 20.121], [9.22, 6.742, 18.172], [0.806, 8.607, 20.7], [2.795, 1.113, 24.849], [0.985, 2.024, 19.161], [6.277, 9.95, 21.277], [2.793, 10.178, 23.322], [6.299, 10.177, 23.32], [3.31, 4.899, 17.076], [4.546, 3.514, 22.843], [0.924, 4.257, 14.85], [6.298, 8.804, 24.79], [9.796, 8.803, 24.801], [8.057, 8.766, 22.838], [1.281, 1.664, 15.172], [2.794, 6.365, 24.85], [2.743, 9.621, 21.018], [4.546, 0.789, 23.034], [9.794, 4.923, 23.326], [8.046, 6.042, 23.03], [6.297, 1.112, 24.848], [0.436, 5.814, 17.308], [7.97, 8.831, 20.665], [4.546, 7.512, 24.422], [7.548, 4.023, 17.296], [1.038, 8.766, 22.838], [8.048, 3.516, 22.841], [6.002, 2.546, 17.412], [6.314, 4.815, 21.175], [2.2, 10.379, 17.214], [1.045, 0.793, 23.033], [2.792, 4.925, 23.328], [4.544, 6.039, 23.035], [9.743, 0.968, 19.425], [8.142, 5.086, 18.992], [6.297, 3.554, 24.796], [9.749, 9.94, 21.211], [8.048, 0.792, 23.03], [9.887, 4.686, 21.143], [0.85, 10.026, 19.329], [1.045, 3.514, 22.846], [2.792, 8.805, 24.79], [6.296, 6.364, 24.849], [8.048, 2.259, 24.423], [6.296, 4.926, 23.325], [4.449, 3.343, 20.804], [4.547, 8.764, 22.838], [5.936, 7.978, 15.96], [1.823, 4.469, 19.113], [2.602, 0.692, 19.194], [6.422, 7.521, 20.551], [4.812, 4.498, 19.207], [7.946, 10.423, 19.401], [8.047, 7.512, 24.421], [9.664, 2.242, 20.939], [9.792, 3.552, 24.8], [6.36, 1.069, 18.84], [4.603, 6.475, 16.242], [1.042, 7.513, 24.422], [8.439, 5.802, 16.514], [9.793, 6.36, 24.85], [9.796, 10.174, 23.323], [9.796, 1.108, 24.851], [1.043, 6.04, 23.034], [4.67, 8.882, 20.703], [10.488, 8.315, 17.43], [5.722, 4.714, 16.382], [8.158, 3.678, 20.618], [2.796, 3.554, 24.801], [1.045, 2.259, 24.428], [0.547, 9.856, 16.703], [2.792, 4.541, 21.334], [9.873, 0.569, 17.287], [4.614, 10.377, 19.245], [7.172, 8.896, 16.641], [7.791, 8.146, 18.115], [8.276, 7.75, 13.245], [3.602, 2.281, 18.101], [2.026, 2.933, 14.612], [0.423, 9.535, 14.96], [4.044, 6.969, 20.177], [6.131, 2.243, 20.452], [10.129, 6.803, 14.776], [9.054, 3.455, 16.151], [8.182, 2.488, 18.806], [4.336, 3.359, 17.02], [9.641, 4.856, 15.227], [5.452, 6.106, 19.735], [3.068, 7.267, 17.324], [1.524, 7.087, 19.539], [6.584, 10.394, 17.061], [1.986, 5.984, 18.166], [5.667, 6.602, 18.181], [2.933, 2.0, 20.753], [8.853, 4.674, 13.892], [8.47, 8.991, 15.521], [3.839, 6.959, 14.442], [9.472, 8.208, 14.168], [3.665, 2.909, 15.505]]}, "structure_after_r2SCAN": {"cell_angstrom": [10.5, 10.5, 30.0], "elements": "O Si Si O O Si Si O O Si O O Si O O O O O Si O O O O O O O O O Si O O Si O O O Si Si O O O Si O O O Si O O Si O O Si Si Si O Si O O O O Si O O Si Si Si O Si Si O O O O Hf Hf O Hf Hf O O O Hf Hf O O O O O O O O O O Hf O O O Hf Hf Hf O O O O O O Hf O Hf O O O O O O O O O Hf Hf Hf O O O Hf O O O Hf O O Hf Hf Hf O O Hf O O Hf O O Hf O Hf W O O O V O O O V O O O O O O V V V O O O W O O O O O V O", "tags": "10001011111010010011000010101010111011110000100001011100011010100010011012111211221212221212222112122111222112121122222121111112121121222211112211111111111111111111111111111", "positions_angstrom": [[10.199, 0.074, 9.891], [2.773, 7.508, 6.031], [5.548, 6.995, 6.835], [3.584, 1.217, 7.776], [2.638, 1.678, 10.284], [3.217, 6.475, 8.541], [10.443, 5.03, 10.535], [2.489, 2.757, 12.801], [4.265, 10.166, 9.946], [4.504, 9.867, 11.555], [8.293, 2.518, 9.134], [2.497, 7.604, 7.63], [2.332, 1.425, 11.877], [8.548, 8.969, 5.873], [0.393, 4.509, 6.609], [10.333, 8.971, 12.073], [6.854, 7.806, 7.347], [10.115, 5.268, 8.972], [3.896, 1.154, 9.37], [4.416, 8.305, 11.949], [9.142, 8.653, 8.443], [6.147, 5.694, 6.073], [2.276, 0.732, 5.643], [8.913, 0.657, 7.41], [1.459, 4.497, 10.831], [10.33, 0.14, 5.265], [0.782, 0.981, 12.057], [8.212, 4.478, 7.316], [10.142, 10.516, 11.511], [4.796, 1.503, 5.493], [9.318, 3.992, 11.056], [2.027, 4.667, 6.563], [2.867, 6.576, 10.086], [8.659, 0.207, 12.096], [5.176, 2.107, 9.715], [0.05, 9.358, 8.863], [5.391, 3.704, 9.507], [3.357, 0.238, 12.332], [5.978, 10.43, 11.96], [1.951, 7.723, 12.332], [6.69, 4.342, 6.774], [7.545, 0.778, 5.149], [4.416, 7.71, 5.878], [2.776, 3.269, 6.153], [7.277, 0.622, 11.333], [5.593, 3.934, 7.916], [2.401, 5.958, 5.595], [9.656, 5.201, 7.425], [9.346, 6.672, 6.814], [7.338, 2.226, 11.556], [8.824, 0.057, 5.878], [2.945, 5.156, 10.916], [0.725, 7.798, 11.329], [0.927, 8.372, 9.821], [1.202, 10.078, 5.971], [2.55, 5.073, 8.051], [4.798, 6.534, 8.195], [10.343, 6.458, 11.284], [4.065, 4.312, 10.154], [6.364, 1.635, 5.906], [6.719, 4.303, 10.226], [6.475, 1.238, 7.489], [7.961, 3.303, 10.529], [3.366, 1.736, 6.26], [7.773, 1.135, 8.472], [0.888, 9.844, 7.561], [3.444, 7.255, 12.755], [8.456, 7.984, 7.139], [6.737, 3.186, 5.661], [3.517, 5.664, 12.328], [7.391, 0.208, 9.75], [1.851, 8.677, 5.377], [0.918, 3.898, 20.332], [4.374, 2.797, 24.021], [9.324, 8.143, 19.693], [9.072, 7.27, 17.756], [0.615, 9.118, 20.306], [2.623, 1.649, 24.446], [0.838, 2.504, 18.76], [6.095, 10.512, 20.868], [2.621, 10.715, 22.918], [6.126, 10.713, 22.916], [3.153, 5.412, 16.788], [4.374, 4.05, 22.44], [0.87, 4.673, 14.489], [6.126, 9.34, 24.386], [9.624, 9.339, 24.398], [7.885, 9.302, 22.435], [1.058, 2.116, 15.032], [2.622, 6.901, 24.447], [2.562, 10.123, 20.591], [4.374, 1.326, 22.631], [9.621, 5.46, 22.922], [7.873, 6.578, 22.627], [6.125, 1.648, 24.444], [0.297, 6.324, 16.912], [7.801, 9.382, 20.3], [4.373, 8.048, 24.018], [7.466, 4.491, 16.947], [0.866, 9.302, 22.435], [7.876, 4.052, 22.438], [5.905, 3.041, 17.08], [6.166, 5.396, 20.758], [2.076, 10.902, 16.868], [0.873, 1.329, 22.629], [2.62, 5.461, 22.925], [4.372, 6.575, 22.632], [9.573, 1.488, 19.005], [8.046, 5.586, 18.607], [6.125, 4.09, 24.393], [9.579, 10.475, 20.818], [7.876, 1.329, 22.626], [9.72, 5.216, 20.765], [0.657, 10.505, 18.916], [0.872, 4.051, 22.442], [2.619, 9.341, 24.386], [6.123, 6.9, 24.445], [7.876, 2.796, 24.02], [6.123, 5.462, 22.922], [4.196, 3.791, 20.372], [4.375, 9.3, 22.435], [5.736, 8.537, 15.617], [1.618, 4.948, 18.729], [2.429, 1.148, 18.861], [6.264, 8.075, 20.207], [4.67, 5.009, 18.803], [7.768, 10.944, 19.009], [7.875, 8.048, 24.018], [9.52, 2.763, 20.542], [9.619, 4.088, 24.396], [6.145, 1.559, 18.513], [4.514, 6.976, 16.081], [0.87, 8.049, 24.019], [8.299, 6.265, 16.121], [9.62, 6.896, 24.447], [9.624, 10.71, 22.92], [9.623, 1.645, 24.447], [0.871, 6.576, 22.631], [4.514, 9.371, 20.324], [10.351, 8.815, 17.036], [5.57, 5.178, 16.13], [8.015, 4.197, 20.229], [2.623, 4.09, 24.397], [0.873, 2.795, 24.024], [0.415, 10.373, 16.334], [2.638, 5.058, 20.919], [9.691, 1.052, 16.894], [4.444, 10.838, 18.865], [6.999, 9.476, 16.218], [7.663, 8.69, 17.626], [8.036, 7.99, 12.971], [3.647, 2.819, 18.091], [1.915, 3.297, 14.435], [0.28, 10.02, 14.607], [3.905, 7.453, 19.804], [5.979, 2.803, 20.089], [9.997, 7.27, 14.476], [8.984, 3.93, 15.806], [8.059, 3.004, 18.435], [4.255, 3.908, 16.868], [9.567, 5.325, 14.89], [5.336, 6.593, 19.423], [2.952, 7.793, 17.092], [1.317, 7.548, 19.214], [6.416, 10.962, 16.684], [1.824, 6.487, 17.824], [5.677, 7.096, 17.885], [2.671, 2.466, 20.482], [8.797, 5.134, 13.542], [8.263, 9.553, 15.045], [3.715, 7.235, 14.308], [9.224, 8.596, 13.815], [3.462, 3.323, 15.444]]}, "run_times": ["melt and quench of 2 cells with the learned potential PET-MAD, 64 runs (173 atoms): 3,516 to 6,441 s each on 4 vCPUs (AMD EPYC).", "r²SCAN relaxation, 128 runs (173 atoms): 107 to 1,546 s each on 16 vCPUs (AMD EPYC, Intel Xeon).", "HSE06 single point, 4 runs (173 atoms): 647 to 3,188 s each on 16 vCPUs (AMD EPYC, Intel Xeon)."]}